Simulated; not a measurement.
{"formula": "ZnAl2O4", "space_group": "Fd-3m", "property": "pair of antisites", "of": {"defect": "Al and Zn on each other's sites", "charge": 0}, "method": {"name": "r²SCAN supercell, relaxed in a fixed cell", "program": "dft", "known_error": "It wasn't checked against measurement; in seven tests a larger cell changed it by up to 0.34 eV, and may change it by more where the two atoms aren't neighbours or leave their sites."}, "notes": ["Two nearby atoms of unlike elements, from among Al and Zn, were exchanged in a supercell of 112 atoms that repeats every 11.4 Å, and all atoms were relaxed in the fixed cell.", "Only the neutral defect was calculated, though in a crystal with a gap a charged one may cost less.", "The remaining notes are on the crystal's structure and ground state.", "The gap in r²SCAN is typically 20 to 30% too narrow, by our tests."], "structure": {"origin_choice": 2, "cell": {"a": 8.079}, "sites": [["Zn", "8a", 0.125, 0.125, 0.125], ["Al", "16d", 0.5, 0.5, 0.5], ["O", "32e", 0.2641, 0.2641, 0.2641]], "relaxed_in": "r²SCAN", "starting_structure": "a measured one from the Crystallography Open Database"}, "values": {"energy_to_exchange_two_nearby_atoms_eV": 1.03}, "ground_state": {"method": "r²SCAN", "program": "dft", "energy_above_hull_meV_per_atom": 0, "magnetic_order": "none"}, "notes_on_the_results": {"notes": ["The pair is Al–Zn (3.35 Å), whose exchange takes 1.03 eV.", "The mean distance to the atoms that were nearest to each site goes from 1.91 to 2.07 Å with Zn on Al's site and from 1.95 to 1.80 Å with Al on Zn's site.", "The crystal's gap in r²SCAN is 4.77 eV, and the swap leaves 4.0 electrons in it, about 0.5 eV above the valence band.", "A learned potential (PET-OMat) gave DFT its first guess, and found no other low minimum by pushing the atoms around this pair, leaving aside any in which it goes back."]}, "run_times": {"this_property": ["The learned potential PET-OMat, relaxations of a supercell with an antisite pair (112 atoms, 1 defect position): 69 s on 16 vCPUs (AMD EPYC).", "r²SCAN relaxation in a fixed cell, 2 runs (112 atoms, 2×2×2 k-mesh, 4 steps): 3.0 to 3.1 min each on 16 vCPUs (AMD EPYC).", "r²SCAN single point, 3 runs (112 atoms): from 30 s (16 k-points) to 2.8 min (2×2×2 k-mesh, spin-polarised) on 16 vCPUs, summing to 5.3 min.", "r²SCAN single point, 2 runs (14 atoms): 2 s (128 k-points) and 2 s (4×4×4 k-mesh) on 4 vCPUs (AMD EPYC).", "Together these used 3.3 vCPU-hours.", "Its runs, timed or not, include those on the perfect crystal."]}}